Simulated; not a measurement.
{"series": "Monolayers with Tl on the site of a cation", "what_changes": "the host", "about": "These values are gathered from the members' own records, and the series may have further members that aren't given here. A pair of members is compared in the methods that have both. The methods disagree on it if two put it in opposite orders, each by more than any stated margin, and it's otherwise too close to tell if one is within that margin. Signs are counted likewise. A percentage is null where the mean size is within the margin. Agreement between methods doesn't show that they're right.", "quantities": [{"quantity": "the neutral defect's formation energy, with every element from its own phase, in eV", "methods_and_checks": ["Plane-wave DFT, of single defects or pairs in free-standing monolayers, in cells of 72 to 252 sites at Γ, with no spin–orbit coupling. Each charge's lowest shape and spin was searched for, and charged cells are corrected to a lone defect. HSE06, r²SCAN+rVV10 and rev-vdW-DF2 are relaxed on their own lattices. The screened hybrid, whose exact exchange follows the sheet's screening, is a single point on HSE06's structure. X_Y is X on a site of Y, v a vacancy, ad an adatom and i an interstitial. The levels missed their lab check, by about 15% of the gap against 12 that were measured on substrates, and ordered those no better than chance. HSE06's type of doping was right in 24 of 26 cases. No formation energy was checked against a measurement."], "members": [{"member": "Tl_Mo in MoS₂", "HSE06": 7.59, "r²SCAN+rVV10": 7.05, "rev-vdW-DF2": 7.2}, {"member": "Tl_W in WS₂", "note": "At the charge 0 the same atoms were 0.9 eV lower as another defect, in HSE06, which isn't counted.", "HSE06": 7.56, "r²SCAN+rVV10": 7.05, "rev-vdW-DF2": 7.15}, {"member": "Tl_W in WSe₂", "HSE06": 5.93, "r²SCAN+rVV10": 5.45, "rev-vdW-DF2": 5.55}, {"member": "Tl_Mo in MoSe₂", "HSE06": 6.09, "r²SCAN+rVV10": 5.63, "rev-vdW-DF2": 5.77}, {"member": "Tl_Mo in MoTe₂", "HSE06": 4.29, "r²SCAN+rVV10": 3.96, "rev-vdW-DF2": 4.13}, {"member": "Tl_B in h-BN", "note": "The defect bends or strains the whole cell, so its energies depend on the cell's size, and a substrate would change them.", "HSE06": 8.59, "r²SCAN+rVV10": 8.17, "rev-vdW-DF2": 7.97}], "agreement": {"margin": 0.1, "all methods": {"on_each_member's_sign": {"agree": 6, "disagree": 0}, "on_each_pair's_order": {"agree": 14, "disagree": 0, "too_close_to_tell": 1}}, "r²SCAN+rVV10 against HSE06": {"on_each_member's_sign": {"agree": 6, "disagree": 0}, "on_each_pair's_order": {"agree": 14, "disagree": 0, "too_close_to_tell": 1}, "mean_difference": -0.457, "mean_absolute_difference_as_percent_of_the_mean_size": 6.8, "mean_absolute_difference_in_changes_between_members_as_percent_of_their_mean_size": 4.8}, "rev-vdW-DF2 against HSE06": {"on_each_member's_sign": {"agree": 6, "disagree": 0}, "on_each_pair's_order": {"agree": 14, "disagree": 0, "too_close_to_tell": 1}, "mean_difference": -0.38, "mean_absolute_difference_as_percent_of_the_mean_size": 5.7, "mean_absolute_difference_in_changes_between_members_as_percent_of_their_mean_size": 9.2}}}, {"quantity": "the (+1/0) level, in eV above the middle of each method's own gap", "methods_and_checks": ["Plane-wave DFT, of single defects or pairs in free-standing monolayers, in cells of 72 to 252 sites at Γ, with no spin–orbit coupling. Each charge's lowest shape and spin was searched for, and charged cells are corrected to a lone defect. HSE06, r²SCAN+rVV10 and rev-vdW-DF2 are relaxed on their own lattices. The screened hybrid, whose exact exchange follows the sheet's screening, is a single point on HSE06's structure. X_Y is X on a site of Y, v a vacancy, ad an adatom and i an interstitial. The levels missed their lab check, by about 15% of the gap against 12 that were measured on substrates, and ordered those no better than chance. HSE06's type of doping was right in 24 of 26 cases. No formation energy was checked against a measurement."], "members": [{"member": "Tl_Mo in MoS₂", "note": "HSE06's gap is 2.22 eV.", "HSE06": -0.9, "screened hybrid": -0.87, "r²SCAN+rVV10": -0.86, "rev-vdW-DF2": -0.75}, {"member": "Tl_W in WS₂", "note": "HSE06's gap is 2.36 eV. At the charge 0 the same atoms were 0.9 eV lower as another defect, in HSE06, which isn't counted.", "HSE06": -0.95, "screened hybrid": -0.93, "r²SCAN+rVV10": -0.9, "rev-vdW-DF2": -0.81}, {"member": "Tl_W in WSe₂", "note": "HSE06's gap is 2.08 eV.", "HSE06": -0.95, "screened hybrid": -0.92, "r²SCAN+rVV10": -0.89, "rev-vdW-DF2": -0.82}, {"member": "Tl_Mo in MoSe₂", "note": "HSE06's gap is 1.98 eV.", "HSE06": -0.92, "screened hybrid": -0.88, "r²SCAN+rVV10": -0.85, "rev-vdW-DF2": -0.77}, {"member": "Tl_Mo in MoTe₂", "note": "HSE06's gap is 1.57 eV.", "HSE06": -0.7, "screened hybrid": -0.67, "r²SCAN+rVV10": -0.66, "rev-vdW-DF2": -0.62}, {"member": "Tl_B in h-BN", "note": "HSE06's gap is 5.67 eV. At the charge +1 the carrier is lower when spread over the cell in r²SCAN+rVV10, where a higher state that holds it is counted.", "HSE06": -3.06, "screened hybrid": -2.81, "r²SCAN+rVV10": -3.31}], "agreement": {"margin": 0.1, "all methods": {"on_each_member's_sign": {"agree": 6, "disagree": 0}, "on_each_pair's_order": {"agree": 9, "disagree": 0, "too_close_to_tell": 6}}, "screened hybrid against HSE06": {"on_each_member's_sign": {"agree": 6, "disagree": 0}, "on_each_pair's_order": {"agree": 9, "disagree": 0, "too_close_to_tell": 6}, "mean_difference": 0.0667, "mean_absolute_difference_as_percent_of_the_mean_size": 5.3, "mean_absolute_difference_in_changes_between_members_as_percent_of_their_mean_size": 9.8}, "r²SCAN+rVV10 against HSE06": {"on_each_member's_sign": {"agree": 6, "disagree": 0}, "on_each_pair's_order": {"agree": 9, "disagree": 0, "too_close_to_tell": 6}, "mean_difference": 0.00167, "mean_absolute_difference_as_percent_of_the_mean_size": 6.8, "mean_absolute_difference_in_changes_between_members_as_percent_of_their_mean_size": 13.9}, "rev-vdW-DF2 against HSE06": {"on_each_member's_sign": {"agree": 5, "disagree": 0}, "on_each_pair's_order": {"agree": 4, "disagree": 0, "too_close_to_tell": 6}, "mean_difference": 0.13, "mean_absolute_difference_as_percent_of_the_mean_size": 14.7, "mean_absolute_difference_in_changes_between_members_as_percent_of_their_mean_size": 29.1}}}, {"quantity": "the (0/-1) level, in eV above the middle of each method's own gap", "methods_and_checks": ["Plane-wave DFT, of single defects or pairs in free-standing monolayers, in cells of 72 to 252 sites at Γ, with no spin–orbit coupling. Each charge's lowest shape and spin was searched for, and charged cells are corrected to a lone defect. HSE06, r²SCAN+rVV10 and rev-vdW-DF2 are relaxed on their own lattices. The screened hybrid, whose exact exchange follows the sheet's screening, is a single point on HSE06's structure. X_Y is X on a site of Y, v a vacancy, ad an adatom and i an interstitial. The levels missed their lab check, by about 15% of the gap against 12 that were measured on substrates, and ordered those no better than chance. HSE06's type of doping was right in 24 of 26 cases. No formation energy was checked against a measurement."], "members": [{"member": "Tl_Mo in MoS₂", "note": "HSE06's gap is 2.22 eV. At the charge -1, r²SCAN+rVV10 has another shape or spin than HSE06, and rev-vdW-DF2 starts from that.", "HSE06": 0.33, "screened hybrid": 0.35, "r²SCAN+rVV10": 0.32, "rev-vdW-DF2": 0.22}, {"member": "Tl_W in WS₂", "note": "HSE06's gap is 2.36 eV. At the charge 0 the same atoms were 0.9 eV lower as another defect, in HSE06, which isn't counted.", "HSE06": 0.26, "screened hybrid": 0.28, "r²SCAN+rVV10": 0.26, "rev-vdW-DF2": 0.14}, {"member": "Tl_W in WSe₂", "note": "HSE06's gap is 2.08 eV.", "HSE06": 0.22, "screened hybrid": 0.24, "r²SCAN+rVV10": 0.23, "rev-vdW-DF2": 0.16}, {"member": "Tl_Mo in MoSe₂", "note": "HSE06's gap is 1.98 eV.", "HSE06": 0.25, "screened hybrid": 0.29, "r²SCAN+rVV10": 0.27, "rev-vdW-DF2": 0.18}, {"member": "Tl_Mo in MoTe₂", "note": "HSE06's gap is 1.57 eV.", "HSE06": 0.09, "screened hybrid": 0.17, "r²SCAN+rVV10": 0.16, "rev-vdW-DF2": 0.08}, {"member": "Tl_B in h-BN", "note": "HSE06's gap is 5.67 eV. At the charge -1, r²SCAN+rVV10 has another shape or spin than HSE06, and rev-vdW-DF2 starts from that.", "HSE06": -0.03, "screened hybrid": 0.19, "r²SCAN+rVV10": -0.17, "rev-vdW-DF2": -0.08}], "agreement": {"margin": 0.1, "all methods": {"on_each_member's_sign": {"agree": 4, "disagree": 1, "too_close_to_tell": 1}, "on_each_pair's_order": {"agree": 2, "disagree": 0, "too_close_to_tell": 13}}, "screened hybrid against HSE06": {"on_each_member's_sign": {"agree": 4, "disagree": 0, "too_close_to_tell": 2}, "on_each_pair's_order": {"agree": 5, "disagree": 0, "too_close_to_tell": 10}, "mean_difference": 0.0667, "mean_absolute_difference_as_percent_of_the_mean_size": 33.9, "mean_absolute_difference_in_changes_between_members_as_percent_of_their_mean_size": 51.3}, "r²SCAN+rVV10 against HSE06": {"on_each_member's_sign": {"agree": 4, "disagree": 0, "too_close_to_tell": 2}, "on_each_pair's_order": {"agree": 7, "disagree": 0, "too_close_to_tell": 8}, "mean_difference": -0.00833, "mean_absolute_difference_as_percent_of_the_mean_size": 21.2, "mean_absolute_difference_in_changes_between_members_as_percent_of_their_mean_size": 49.1}, "rev-vdW-DF2 against HSE06": {"on_each_member's_sign": {"agree": 4, "disagree": 0, "too_close_to_tell": 2}, "on_each_pair's_order": {"agree": 6, "disagree": 0, "too_close_to_tell": 9}, "mean_difference": -0.07, "mean_absolute_difference_as_percent_of_the_mean_size": 35.6, "mean_absolute_difference_in_changes_between_members_as_percent_of_their_mean_size": 31.6}}}]}